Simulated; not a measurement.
{"formula": "BeSeO3·H2O", "space_group": "P2_12_12_1", "property": "lattice thermal conductivity", "of": {"temperature_K": 600}, "method": {"name": "the phonons' Boltzmann equation with three-phonon, four-phonon and isotope scattering, and wave-like tunnelling between branches, on forces from r²SCAN", "program": "The DFT code, phono3py 4.13 and FourPhonon 1.3, with our own scripts for the force constants", "known_error": "In our tests near 300 K, some in PBEsol, crystals that were too anharmonic for this method or had imaginary modes came out at 0.3 to 4 times the measured value."}, "notes": ["The crystal is taken as perfectly ordered, and any mixing of its elements on one kind of site, as in a solid solution, would usually lower the conductivity, and greatly if their masses differ widely.", "An element's sites are numbered in the order in which the structure lists them.", "Wavevectors q are in the reciprocal axes of the conventional cell.", "The remaining notes are on the crystal's structure and ground state.", "The gap in r²SCAN is typically 20 to 30% too narrow, by our tests."], "caution": "Some of these results are doubtful; see the notes after them.", "values": {"conductivity_W_per_m_K": null}, "structure": {"cell": {"a": 5.593, "b": 7.524, "c": 7.819}, "sites": [["Be", "4a", 0.114, 0.2383, 0.2323], ["H", "4a", 0.1325, 0.5918, 0.5588], ["H", "4a", 0.2269, 0.5381, 0.1845], ["Se", "4a", 0.2077, 0.0842, 0.5764], ["O", "4a", 0.091, 0.0874, 0.0836], ["O", "4a", 0.1614, 0.767, 0.2117], ["O", "4a", 0.21, 0.8302, 0.8841], ["O", "4a", 0.2336, 0.4152, 0.142]], "relaxed_in": "r²SCAN", "starting_structure": "a calculated one from the Materials Project"}, "ground_state": {"method": "r²SCAN", "program": "dft", "energy_above_hull_meV_per_atom": 0, "magnetic_order": "none"}, "notes_on_the_results": {"notes": ["The conductivity isn't settled, since the calculation gives its phonons a mean width of 24.5% of their frequencies, counting none as over 100%, which is too wide for the method, whose limit is 8%. That width may be the method's error, since the crystal has stiff bonds, with phonons up to 3405 cm⁻¹, and where such bonds swing, as in a molecular ion, this method can overstate four-phonon scattering. Without four-phonon scattering, whose calculated rates are unsure once they are so high, the mean width would be 4.5%. The fitted force constants give no imaginary phonon.", "The solution itself came to 1.75 W/(m K), as a mean over directions. That and the figures below may be far off, and count as no values. In our tests, crystals that were too anharmonic mostly came out at 0.4 to 0.9 times their measured conductivities, but CuI at 4 times. The force constants were fitted to the forces in 70 randomly displaced supercells, with Born charges found by perturbation theory with r²SCAN.", "By direction, the solution came to 1.32 W/(m K) along a, 2.10 along b and 1.84 along c.", "The heat capacity is 3.14 MJ/(m³ K). In displacements as large as classical thermal motion's, the cubic forces are 23% of the harmonic ones. The strongest bonds set that figure, which says little of a loosely held atom. Over all the modes, most of which carry little heat, the phonons' widths are on average 24.5% of their frequencies, and would be 4.5% without four-phonon scattering. Four-phonon collisions make 43% of the scattering of those that carry the heat.", "Half of the heat is carried by phonons below 48 cm⁻¹, and nine tenths below 292, in a spectrum that reaches 3405 and whose widest gap runs from 1699 to 3148. Half is carried by free paths of over 5.8 nm, in modes that hold 0.57% of the heat capacity. Half is carried by phonons that are faster than 2.5 km/s, and half by those that live longer than 1.9 ps. These medians follow whichever modes still carry the heat, so more scattering can raise them.", "By frequency, in steps of 50 cm⁻¹ from zero, the shares of the heat are 51, 27, 4, 3, 2, 4, 3, 1 and 1%, with 4% above 450. By branch, counted from the lowest at each wavevector, the first 6 carry 31, 22, 19, 3, 1 and 1%, and the other 90 together 23%.", "These are the 8 modes with the largest shares of the heat on this mesh of 175 wavevectors, each with its number of equivalent wavevectors, its frequency, speed and lifetime, and their joint share: branch 3 at q = (1/7, 0, 0), ×2, 30 cm⁻¹, 3.4 km/s, 7.6 ps, 4.1%; branch 1 at q = (0, 1/5, 0), ×2, 22 cm⁻¹, 2.8 km/s, 9.9 ps, 3.9%; branch 3 at q = (0, 1/5, 0), ×2, 43 cm⁻¹, 4.3 km/s, 3.8 ps, 3.4%; branch 1 at q = (1/7, 0, 1/5), ×4, 21 cm⁻¹, 2.4 km/s, 7.3 ps, 3.4%; branch 2 at q = (0, 0, 1/5), ×2, 31 cm⁻¹, 3.3 km/s, 6.7 ps, 3.3%; branch 1 at q = (1/7, 0, 0), ×2, 22 cm⁻¹, 2.5 km/s, 11 ps, 3.1%; branch 2 at q = (1/7, 0, 0), ×2, 28 cm⁻¹, 3.1 km/s, 6.6 ps, 3.0%; branch 1 at q = (0, 0, 1/5), ×2, 28 cm⁻¹, 3.3 km/s, 5.3 ps, 2.6%. The modes nearest Γ also stand for the longer waves that the mesh misses, so their shares, and those of the lowest frequencies, depend on the mesh. The four-phonon rates are sampled at random, so the lifetime and share of a mode that is scattered mostly that way can be far off.", "It would be 31% higher without four-phonon scattering, the same with one isotope of each element, and the same by relaxation times. Tunnelling between modes gives 68% of it, or 1.2 W/(m K), which is left out of the shares of the heat above. Our own correction for the longest sound waves, which phono3py's mesh samples poorly, gives 6% of the conductivity. In grains of 100 nm, whose walls scatter every phonon, it is 1.70 W/(m K), or 97% as much. That includes 1.2 W/(m K) of tunnelling, which was calculated again with the walls' scattering added to the modes' widths. Of the heat in those grains, tunnelling aside, half is carried below 51 cm⁻¹ and nine tenths below 301, and the lowest three branches carry 69%. With tunnelling, the conductivity within such a grain is 1.26 W/(m K) along a, 2.05 along b and 1.79 along c. Tunnelling isn't calculated again for the mean values without four-phonon scattering and with one isotope of each element, but is held at 1.2 W/(m K).", "By the fitted force constants, the lowest optical mode at Γ is 67 cm⁻¹, with 53% of its kinetic energy on Se and 45% on O (20% on O3 and 15% on O2); and the lowest mode of the waves that double the cell, at q = (0, 1/2, 0), is 57 cm⁻¹, moving the atoms mostly along a, with 55% of its kinetic energy on Se and 40% on O (14% on O3 and 12% on O2). A mode can be low because its atoms are heavy, so these shares needn't show which atom is held most loosely.", "At 600 K its phonons are strongly damped. Heat then also shifts their frequencies, which is left out, and can change the value by a third or more. The widths and the four-phonon share may be too high, and the conductivity too low, since the crystal has stiff bonds, with phonons up to 3405 cm⁻¹, and where such bonds swing, as in a molecular ion, this method can overstate four-phonon scattering. Hydrogen's zero-point motion is large, and its effect on the force constants is left out. In our test, r²SCAN gave LiH 1.5 times its measured conductivity, and NaH 3 times a pressed pellet's.", "A separate calculation of its harmonic spectrum, by frozen waves, found no imaginary mode at its own wavevectors."]}, "run_times": {"this_property": ["Drawing of randomly displaced supercells: 4 s on 4 vCPUs (AMD EPYC).", "r²SCAN single point, 74 runs: from 7 s (96 atoms, 4 k-points) to 29 s (160 atoms, 2×2×2 k-mesh) on 16 vCPUs (AMD EPYC), summing to 16 min.", "r²SCAN DFPT permittivity and Born charges with their ground state (32 atoms, 36 k-points, further k-points of its own for the field's response): 14 s on 16 vCPUs (AMD EPYC).", "phono3py and FourPhonon, phonon Boltzmann transport with three-phonon scattering and randomly sampled four-phonon processes, after a fit of force constants to given forces (32 atoms, 175 three-phonon q-points): 11 min on 16 vCPUs (AMD EPYC).", "Together these used 7.1 vCPU-hours."]}}